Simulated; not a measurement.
{"material": "Hf0.5Zr0.5O2 with La on 6.25% of the cation sites and compensating vacancies on 1.56% of the O sites, as a (001) film at -2% biaxial strain", "series": ["Hf0.5Zr0.5O2 with 2 X on cation sites and 1 anion vacancy, in a cell of 32 formula units, as a (001) film at -2% strain: the element X changes", "Hf0.5Zr0.5O2 with 2 La on cation sites and 1 anion vacancy, in a cell of 32 formula units, as a (001) film: the strain changes", "Fluorite oxides with 2 La on cation sites and 1 anion vacancy, in a cell of 32 formula units, as a (001) film at -2% strain: the host changes", "Hf0.5Zr0.5O2 with 2n La on cation sites and n anion vacancies, in a cell of 32 formula units, as a (001) film at -2% strain: the number n changes"], "method": "Plane-wave PAW DFT in our DFT code, with static nuclei, in a neutral periodic cell of 32 formula units, Hf15Zr15La2O63. Structures were searched with the learned potential PET-MAD, which also proposed the steps, and relaxed on r²SCAN+rVV10's forces at the k-point (¼, ¼, ¼). Values in r²SCAN, PBEsol and LDA are each relaxed again in that functional, on its own lattice, and HSE06's are single points on the r²SCAN+rVV10 structures. Energies, gaps and charges are taken on four k-points that include Γ, after a search for lower electronic states, which also tries spin in the main method, and in the others if the gap is narrow. A gap is between the last filled and the first empty level there, a defect's included. The smooth cutoff is centred at 570 eV, or 510 eV in HSE06. The film is a bulk cell with no surfaces, whose plane is held at this strain from the same composition's stress-free polar phase (positive is tensile). It can stretch and shear out of that plane. The polar phase's long axis is a, its polar and spacer layers alternate along b, and its polar axis is c. Space groups are those of the pure oxides. The starting state was tested for a plateau by relaxing its atoms further, towards 0.001 eV/Å, and then its cell if they moved, and any fall of over 0.5 meV per formula unit was kept. The reversed states and any minimum on a route weren't tested so. The cations are in one fixed quasi-random arrangement. Coordinations are Hoppe's effective ones, with their weighted bond lengths. The dopants' and vacancies' sites aren't searched again in the reversed state, so it can differ in energy. Uniform reversal is a climbing elastic band on which the rows of anions along c are held in step, as is the ions' net shift along a and b. The atoms are otherwise free. A barrier is its top over the starting state. That top wasn't tested for a second unstable direction, so a lower way may lie beside it. The polarisation is half the charge that a reversal moves along c, by Berry phases. Those phases, and the images' and the reversed state's energies, are at (¼, ¼, ¼). The steepest slope is the field along c at which the band's own path would run downhill throughout. Nothing is relaxed in a field, so it only estimates the intrinsic coercive field. Real films switch by nuclei and moving walls, at lower fields. The free path holds no atoms, and its barrier depends on the cell's size. It was searched with PET-MAD, on which its way between the saddles rests. The other methods have only the saddle that is highest in the main one.", "known_errors": ["The checks against measurements give mean differences, for r²SCAN+rVV10 unless another method is named. Our marks were set beforehand. A value's is in brackets, and changes between compositions or stresses have to be within 50% of their size, with 80% going the right way.", "The polarisation by the tetragonal route, against spontaneous ones inferred from Y-doped HfO2 films: 12% off on 3 values (mark 20%). This met our marks.", "That polarisation, against √3 times the remanent one of (111) HfO2 films with Ce, Y or Zr: 2.1 times as large on 5 values (mark 20%); the changes are 46% off; 2 of 2 go the right way. This missed our marks. A remanent value counts only the part of a film that is polar and switches.", "The steepest slope of a uniform reversal's energy against its polarisation, on the route where it's least, against the coercive fields along c of (111) HfO2 films with Ce, Y or Zr: 7.7 times as large on 5 values (mark 50%). This missed our marks. Films switch by nuclei and moving walls.", "Barriers have no measured values. Other dopants weren't checked, nor the effects of vacancies or strain.", "VASP's r²SCAN+rVV10 differs by 4% on 22 barriers (of 74 meV per formula unit on average).", "In undoped crystals, on 24 barriers (of 106 meV per formula unit on average), the differences from the RPA are 5% for r²SCAN+rVV10, 7% for r²SCAN, 5% for PBEsol, 9% for LDA and 12% for HSE06.", "The free path is searched twice, the second time harder, and the lower sound one is kept. ", "Our DFT code warns that the Berry phases' mesh is coarse, but 2×2×4 k-points changed 15 polarisations by 0.3% at most.", "Another quasi-random arrangement of the dopants changed 48 uniform barriers by 11% on average, and 37 meV per formula unit at most."], "doubts": ["Some of these results are doubtful; see the notes after them."], "starting_state": {"r²SCAN+rVV10": {"a_b_c_A": [5.176, 4.965, 5.18], "angles_deg": [89.7, 90.0, 90.0], "volume_per_cation_site_A3": 33.27, "by_element": {"La": {"coordination": 6.5, "bond_A": 2.386, "bader_charge_e": 2.13}, "Hf": {"coordination": 6.7, "bond_A": 2.118, "bader_charge_e": 2.72}, "Zr": {"coordination": 6.6, "bond_A": 2.126, "bader_charge_e": 2.68}, "O": {"coordination": 3.3, "bond_A": 2.125, "bader_charge_e": -1.35}}, "mean_anion_shifts_from_fluorite_A": {"tetragonal_along_a": 0.34, "polar_along_c": 0.297, "antipolar_along_c": 0.297}, "mean_stress_in_the_plane_GPa": -8.9}, "gap_eV": {"r²SCAN+rVV10": 4.08, "HSE06": 5.15}}, "uniform_reversal": {"by the tetragonal structure": {"motion": "The threefold oxygens go back through their fluorite sites, and the same layers end polar.", "barrier_meV_per_formula_unit": {"r²SCAN+rVV10": 63.2, "r²SCAN": 61.3, "PBEsol": 54.0, "HSE06": 54.5}, "polarisation_uC_per_cm2": {"r²SCAN+rVV10": 51.7, "r²SCAN": 50.5, "PBEsol": 51.5}, "steepest_slope_as_a_field_there_and_back_MV_per_cm": {"r²SCAN+rVV10": [17.9, 10.3], "r²SCAN": [17.2, 8.8], "PBEsol": [16.8, 9.8]}, "reversed_state's_energy_meV_per_formula_unit": {"r²SCAN+rVV10": 48.5, "r²SCAN": 46.5, "PBEsol": 41.8}, "r²SCAN+rVV10": {"tetragonal_minimum": "a distorted one, in which only 38% of the Hf and Zr that could have eight bonds keep them", "anions'_mean_travel_against_the_cations_A": 0.536, "effective_charge_of_an_anion_over_that_travel_e": -2.04, "images": {"charge_switched_uC_per_cm2": [0.0, 6.8, 15.4, 26.4, 36.3, 45.5, 53.2, 57.6, 63.9, 72.2, 82.0, 88.6, 95.4, 99.9, 103.4], "energy_meV_per_formula_unit": [0.0, 17.7, 43.3, 50.9, 45.0, 27.4, 15.6, 23.3, 36.8, 54.1, 62.9, 59.3, 52.3, 55.0, 48.5], "largest_force_left_eV_per_A": 0.06}}, "top": {"r²SCAN+rVV10": {"a_b_c_A": [5.176, 4.965, 5.195], "angles_deg": [91.4, 89.9, 90.0], "volume_per_cation_site_A3": 33.36, "by_element": {"La": {"coordination": 7.6, "bond_A": 2.401, "bader_charge_e": 2.14}, "Hf": {"coordination": 6.3, "bond_A": 2.108, "bader_charge_e": 2.72}, "Zr": {"coordination": 6.6, "bond_A": 2.131, "bader_charge_e": 2.69}, "O": {"coordination": 3.3, "bond_A": 2.128, "bader_charge_e": -1.36}}, "mean_anion_shifts_from_fluorite_A": {"tetragonal_along_a": 0.251, "polar_along_c": -0.12, "antipolar_along_c": -0.1}, "mean_stress_in_the_plane_GPa": -9.6}, "gap_eV": {"r²SCAN+rVV10": 4.36, "HSE06": 5.5}}}, "with the layers changing roles": {"motion": "The spacer layers turn polar as the polar ones turn into spacers. Halfway is the Pbcn structure, or the tetragonal one where the antipolar shift vanishes.", "barrier_meV_per_formula_unit": {"r²SCAN+rVV10": 63.0, "r²SCAN": 61.6, "PBEsol": 55.0, "LDA": 50.4, "HSE06": 55.1}, "polarisation_uC_per_cm2": {"r²SCAN+rVV10": 55.1, "r²SCAN": 53.1, "PBEsol": 52.8, "LDA": 52.8}, "steepest_slope_as_a_field_there_and_back_MV_per_cm": {"r²SCAN+rVV10": [11.4, 4.1], "r²SCAN": [11.3, 4.6], "PBEsol": [10.6, 4.4], "LDA": [10.7, 3.4]}, "reversed_state's_energy_meV_per_formula_unit": {"r²SCAN+rVV10": 42.2, "r²SCAN": 40.1, "PBEsol": 38.2, "LDA": 39.9}, "antipolar_shift_near_halfway_A": {"r²SCAN+rVV10": 0.03, "r²SCAN": 0.03, "PBEsol": 0.03, "LDA": 0.02}, "r²SCAN+rVV10": {"anions'_mean_travel_against_the_cations_A": 0.573, "effective_charge_of_an_anion_over_that_travel_e": -2.03, "images": {"charge_switched_uC_per_cm2": [0.0, 7.9, 16.5, 27.1, 38.8, 46.5, 53.5, 56.8, 66.1, 76.0, 88.7, 100.4, 110.2], "energy_meV_per_formula_unit": [0.0, 9.9, 29.9, 46.9, 51.7, 50.7, 51.1, 53.1, 58.2, 62.9, 55.4, 48.9, 42.2], "largest_force_left_eV_per_A": 0.04}}, "top": {"r²SCAN+rVV10": {"a_b_c_A": [5.176, 4.965, 5.177], "angles_deg": [89.9, 90.8, 90.0], "volume_per_cation_site_A3": 33.25, "by_element": {"La": {"coordination": 7.1, "bond_A": 2.377, "bader_charge_e": 2.13}, "Hf": {"coordination": 6.5, "bond_A": 2.117, "bader_charge_e": 2.73}, "Zr": {"coordination": 6.5, "bond_A": 2.127, "bader_charge_e": 2.69}, "O": {"coordination": 3.3, "bond_A": 2.13, "bader_charge_e": -1.36}}, "mean_anion_shifts_from_fluorite_A": {"tetragonal_along_a": 0.266, "polar_along_c": -0.09, "antipolar_along_c": 0.103}, "mean_stress_in_the_plane_GPa": -10.0}, "gap_eV": {"r²SCAN+rVV10": 4.03, "HSE06": 5.15}}}, "across the cation planes": {"motion": "The threefold oxygens go on through a plane of cations, by the Pbcm structure. That moves charge the opposite way to the other two routes.", "barrier_meV_per_formula_unit": {"r²SCAN+rVV10": 128.9, "r²SCAN": 136.1, "PBEsol": 129.9, "LDA": 129.5, "HSE06": 150.8}, "polarisation_uC_per_cm2": {"r²SCAN+rVV10": 63.7, "r²SCAN": 65.0, "PBEsol": 64.8, "LDA": 65.5}, "steepest_slope_as_a_field_there_and_back_MV_per_cm": {"r²SCAN+rVV10": [17.6, 15.8], "r²SCAN": [17.6, 16.3], "PBEsol": [17.4, 16.3], "LDA": [19.0, 17.3]}, "reversed_state's_energy_meV_per_formula_unit": {"r²SCAN+rVV10": 4.6, "r²SCAN": 4.7, "PBEsol": 4.0, "LDA": 3.7}, "r²SCAN+rVV10": {"anions'_mean_travel_against_the_cations_A": 0.679, "effective_charge_of_an_anion_over_that_travel_e": -1.98, "images": {"charge_switched_uC_per_cm2": [0.0, 8.1, 18.1, 30.9, 47.1, 65.4, 81.7, 96.7, 109.9, 120.2, 127.5], "energy_meV_per_formula_unit": [0.0, 10.4, 45.6, 83.4, 115.3, 128.9, 115.6, 80.7, 38.4, 11.8, 4.6], "largest_force_left_eV_per_A": 0.05}}, "top": {"r²SCAN+rVV10": {"a_b_c_A": [5.176, 4.965, 5.14], "angles_deg": [90.3, 90.1, 90.0], "volume_per_cation_site_A3": 33.02, "by_element": {"La": {"coordination": 6.4, "bond_A": 2.4, "bader_charge_e": 2.12}, "Hf": {"coordination": 6.1, "bond_A": 2.096, "bader_charge_e": 2.7}, "Zr": {"coordination": 6.0, "bond_A": 2.114, "bader_charge_e": 2.67}, "O": {"coordination": 3.0, "bond_A": 2.101, "bader_charge_e": -1.35}}, "mean_anion_shifts_from_fluorite_A": {"tetragonal_along_a": 0.355, "polar_along_c": 0.643, "antipolar_along_c": 0.64}, "mean_stress_in_the_plane_GPa": -7.0}, "gap_eV": {"r²SCAN+rVV10": 3.96, "HSE06": 5.05}}}}, "easiest_uniform_route": {"r²SCAN+rVV10": "with the layers changing roles or by the tetragonal structure (within 2 meV)", "r²SCAN": "by the tetragonal structure or with the layers changing roles (within 2 meV)", "PBEsol": "by the tetragonal structure or with the layers changing roles (within 2 meV)", "HSE06": "by the tetragonal structure or with the layers changing roles (within 2 meV)"}, "lowest_free_path_found": {"search": "PET-MAD relaxed 14 paths, towards 3 reversed states. The one that was kept, by its r²SCAN+rVV10 top, began as the route across the cation planes, taken by single rows of oxygen. It has 10 high summits in PET-MAD, of which r²SCAN+rVV10 refined 2.", "barrier_meV_per_formula_unit": {"r²SCAN+rVV10": 26.0, "r²SCAN": 30.8, "PBEsol": 28.6, "LDA": 27.2, "HSE06": 36.0}, "PET-MAD": {"deepest_well_on_the_way_under_both_polar_states_meV_per_formula_unit": 23}, "r²SCAN+rVV10": {"barrier_eV_per_cell": 0.83, "barrier_over_the_lowest_uniform_one": 0.41, "rows_of_oxygen_at_the_top": {"under a fifth of the way": 5, "on their way": 3, "over four fifths of the way": 0}}, "top": {"r²SCAN+rVV10": {"a_b_c_A": [5.176, 4.965, 5.162], "volume_per_cation_site_A3": 33.16, "by_element": {"La": {"coordination": 6.2, "bond_A": 2.385, "bader_charge_e": 2.13}, "Hf": {"coordination": 6.6, "bond_A": 2.117, "bader_charge_e": 2.72}, "Zr": {"coordination": 6.5, "bond_A": 2.127, "bader_charge_e": 2.67}, "O": {"coordination": 3.2, "bond_A": 2.123, "bader_charge_e": -1.35}}, "mean_anion_shifts_from_fluorite_A": {"tetragonal_along_a": 0.351, "polar_along_c": 0.484, "antipolar_along_c": 0.49}, "mean_stress_in_the_plane_GPa": -7.0}, "gap_eV": {"r²SCAN+rVV10": 4.21, "HSE06": 5.3}}}, "changes": {"from": "Hf0.5Zr0.5O2 with La on 6.25% of the cation sites and compensating vacancies on 1.56% of the O sites, as a (001) film at 0% biaxial strain", "the barrier to uniform reversal by the tetragonal structure, in meV per formula unit": {"r²SCAN+rVV10": 6.4, "r²SCAN": 6.9, "PBEsol": 2.4, "HSE06": 3.4, "methods_agree_on_the_sign": "yes among these, but there is no value in LDA"}, "the barrier to uniform reversal with the layers changing roles, in meV per formula unit": {"r²SCAN+rVV10": 8.3, "LDA": 6.8, "HSE06": 5.7, "methods_agree_on_the_sign": "yes among these, but there is no value in r²SCAN and PBEsol", "note": "The other case's record lists a doubt on this."}, "the barrier to uniform reversal across the cation planes, in meV per formula unit": {"r²SCAN+rVV10": -10.3, "r²SCAN": -14.1, "PBEsol": -11.1, "LDA": -9.0, "HSE06": -16.4, "methods_agree_on_the_sign": "yes"}, "the polarisation that reverses by the tetragonal structure, in μC/cm²": {"r²SCAN+rVV10": 5.0, "r²SCAN": 5.6, "PBEsol": 4.4, "methods_agree_on_the_sign": "yes among these, but there is no value in LDA"}, "the polarisation that reverses across the cation planes, in μC/cm²": {"r²SCAN+rVV10": -1.9, "r²SCAN": -2.0, "PBEsol": -1.1, "LDA": -0.2, "methods_agree_on_the_sign": "too close to tell"}}, "r²SCAN+rVV10_structure_at_the_top_with_the_layers_changing_roles": {"cell_A": [[10.351, 0.0, 0.0], [0.0, 9.93, 0.0], [-0.153, 0.024, 10.353]], "fractional_positions": {"La": "0.0000 0.9928 0.0267; 0.2523 0.4937 0.2644", "Hf": "0.0057 0.0023 0.5253; 0.9942 0.2593 0.7780; 0.0167 0.4921 0.5283; 0.9877 0.7551 0.2840; 0.2662 0.2576 0.5298; 0.2592 0.7517 0.5250; 0.5004 0.2464 0.2827; 0.4948 0.2633 0.7809; 0.5061 0.5236 0.0097; 0.5072 0.5039 0.5261; 0.4974 0.7641 0.2806; 0.7459 0.9935 0.7747; 0.7541 0.2462 0.0141; 0.7591 0.2573 0.5305; 0.7552 0.7519 0.0193", "Zr": "0.9844 0.2570 0.2815; 0.0003 0.5053 0.0190; 0.9959 0.7518 0.7657; 0.2378 0.9962 0.2848; 0.2449 0.9943 0.7692; 0.2412 0.2327 0.0042; 0.2431 0.4996 0.7818; 0.2620 0.7642 0.0307; 0.5021 0.0148 0.0282; 0.5093 0.0011 0.5292; 0.4924 0.7635 0.7768; 0.7450 0.0066 0.2737; 0.7349 0.5025 0.2745; 0.7475 0.5000 0.7736; 0.7578 0.7541 0.5212", "O": "0.1591 0.1162 0.1379; 0.0814 0.1062 0.3713; 0.1683 0.1082 0.6176; 0.1140 0.1265 0.8737; 0.0878 0.3622 0.1455; 0.1364 0.3573 0.4137; 0.1128 0.3663 0.6578; 0.1390 0.3737 0.9019; 0.1620 0.6046 0.0946; 0.0905 0.6174 0.3887; 0.1635 0.6142 0.6317; 0.0867 0.6062 0.8637; 0.1203 0.8479 0.1643; 0.1424 0.8696 0.4086; 0.1049 0.8709 0.6482; 0.1476 0.8611 0.8891; 0.3973 0.1767 0.1253; 0.3428 0.1409 0.3831; 0.4167 0.1423 0.6374; 0.3568 0.1305 0.8799; 0.4025 0.3769 0.4050; 0.3604 0.3898 0.6520; 0.3875 0.3826 0.9091; 0.4076 0.6493 0.1322; 0.3532 0.6474 0.3899; 0.4138 0.6417 0.6340; 0.3541 0.6358 0.8860; 0.3589 0.9058 0.1480; 0.3944 0.8898 0.3998; 0.3580 0.8843 0.6477; 0.3937 0.8858 0.9014; 0.6388 0.1410 0.1438; 0.5954 0.1094 0.3870; 0.6659 0.1137 0.6328; 0.6053 0.1343 0.8899; 0.5375 0.4020 0.1599; 0.6482 0.3619 0.3913; 0.6072 0.3662 0.6443; 0.6380 0.3850 0.9002; 0.6546 0.6239 0.1290; 0.5913 0.6161 0.3830; 0.6621 0.6119 0.6291; 0.6078 0.6362 0.8814; 0.6000 0.8851 0.1512; 0.6435 0.8683 0.3973; 0.6086 0.8692 0.6516; 0.6390 0.8869 0.9063; 0.8796 0.1394 0.1499; 0.8407 0.1383 0.3959; 0.9168 0.1433 0.6356; 0.8508 0.1289 0.8835; 0.8252 0.3859 0.1441; 0.8912 0.3918 0.4030; 0.8618 0.3855 0.6539; 0.8887 0.3706 0.9022; 0.9122 0.6414 0.1319; 0.8353 0.6454 0.3720; 0.9099 0.6375 0.6231; 0.8487 0.6214 0.8919; 0.8443 0.8736 0.1573; 0.8934 0.8873 0.4002; 0.8554 0.8893 0.6424; 0.8788 0.8639 0.8838"}}, "notes_on_the_results": {"doubts": ["In LDA, the reversed state of the route by the tetragonal structure relaxed to a structure nearer to the tetragonal phase. It ended 0.36 Å rms from the pure tetragonal phase, with 4 atoms over 0.7 Å from its sites, and 22% of the way to the antipolar phase."]}, "run_times": ["tighter r²SCAN+rVV10 relaxations of the phases in our DFT code, 6 runs (95 atoms): 66 to 269 s each on 8 vCPUs (AMD EPYC, Intel Xeon).", "one route's r²SCAN+rVV10 relaxations and elastic bands in our DFT code, with starts and steps from PET-MAD, 4 runs (95 atoms): 846 to 2,122 s each on 8 vCPUs (AMD EPYC, Intel Xeon).", "a search for paths with PET-MAD, and its r²SCAN+rVV10 saddles in our DFT code, 2 runs (95 atoms): 1,155 to 3,180 s each on 16 vCPUs (AMD EPYC, Intel Xeon).", "r²SCAN+rVV10 single points in our DFT code, with a search for lower electronic states and Bader charges (95 atoms): 1,969 s on 8 vCPUs (AMD EPYC).", "the phases, bands and saddle relaxed again in r²SCAN, in our DFT code, with steps from PET-MAD (95 atoms): 2,090 s on 8 vCPUs (Intel Xeon).", "tighter r²SCAN relaxations of the phases in our DFT code (95 atoms): 441 s on 8 vCPUs (AMD EPYC).", "r²SCAN single points in our DFT code, with a search for lower electronic states (95 atoms): 690 s on 8 vCPUs (AMD EPYC).", "the phases, bands and saddle relaxed again in PBEsol, in our DFT code, with steps from PET-MAD (95 atoms): 4,751 s on 8 vCPUs (Intel Xeon).", "tighter PBEsol relaxations of the phases in our DFT code (95 atoms): 202 s on 8 vCPUs (Intel Xeon).", "PBEsol single points in our DFT code, with a search for lower electronic states (95 atoms): 188 s on 8 vCPUs (Intel Xeon).", "the phases, bands and saddle relaxed again in LDA, in our DFT code, with steps from PET-MAD (95 atoms): 4,249 s on 8 vCPUs (Intel Xeon).", "tighter LDA relaxations of the phases in our DFT code (95 atoms): 201 s on 8 vCPUs (AMD EPYC).", "LDA single points in our DFT code, with a search for lower electronic states (95 atoms): 517 s on 8 vCPUs (Intel Xeon).", "HSE06 single points in our DFT code, with a search for lower electronic states (95 atoms): 76 s on one H100.", "r²SCAN+rVV10 single points in our DFT code, with a search for lower electronic states and Berry phases (95 atoms): 2,853 s on 8 vCPUs (AMD EPYC).", "r²SCAN single points in our DFT code, with a search for lower electronic states and Berry phases (95 atoms): 2,282 s on 8 vCPUs (AMD EPYC).", "PBEsol single points in our DFT code, with a search for lower electronic states and Berry phases (95 atoms): 499 s on 8 vCPUs (Intel Xeon).", "LDA single points in our DFT code, with a search for lower electronic states and Berry phases (95 atoms): 307 s on 8 vCPUs (Intel Xeon)."]}